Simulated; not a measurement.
{"formula": "EuRu4Sb12", "space_group": "Im-3", "property": "relaxed structure and ground state", "method": {"name": "PBEsol", "program": "dft", "in_general": "The crystal is relaxed with density functional theory in a plane-wave PAW code, using PBEsol, a GGA functional, with spin. DFT starts from a learned potential's guess (PET-MAD or PET-OMat) where that lies near the starting structure, and from the starting structure too where the guess goes far. A few collinear magnetic orders are tried wherever a moment survives, and the relaxation keeps the starting symmetry unless such an order lowers it. All this is at 0 K, for perfectly ordered crystals, without zero-point energy, spin–orbit coupling, a Hubbard U or long-range dispersion forces.", "caveats": ["PBEsol puts Eu's filled 4f levels too high, which narrows the gap of a compound of divalent Eu or closes it, and its volume can be 10% too small."]}, "notes": ["PBEsol puts Eu's filled 4f levels too high, which narrows the gap of a compound of divalent Eu or closes it, and its volume can be 10% too small."], "caution": "Some of these results are doubtful; see the notes after them.", "structure": {"cell": {"a": 9.27}, "sites": [["Eu", "2a", 0, 0, 0], ["Ru", "8c", 0.25, 0.25, 0.25], ["Sb", "24g", 0, 0.1585, 0.3413]], "relaxed_in": "PBEsol", "starting_structure": "a calculated one from the Materials Project", "before_relaxation": {"space_group": "Im-3", "cell": {"a": 9.341}, "sites": [["Eu", "2a", 0, 0, 0], ["Ru", "8c", 0.25, 0.25, 0.25], ["Sb", "24g", 0, 0.1584, 0.3419]]}}, "values": {"volume_Å3_per_atom": 23.43, "density_g_per_cm3": 8.41, "formation_energy_eV_per_atom": -0.33, "band_gap_eV": 0.0, "magnetic_order": "ferromagnetic", "net_spin_moment_μB_per_formula_unit": 6.44, "largest_atomic_spin_moment_μB": 6.78}, "notes_on_the_results": {"notes": ["Relaxed EuRu₄Sb₁₂: space group Im-3, 17 atoms in the primitive cell, 23.43 Å³ per atom, 8.41 g/cm³", "Neighbours: Eu has 12 Sb at 3.49 Å [distorted icosahedron]. Ru has 6 Sb at 2.61 Å [octahedron, angles 84 to 96°]. Sb has 2 Ru at 2.61 Å (125° apart), 2 Sb at 2.94 Å and 1 Eu at 3.49 Å.", "Formation energy: −0.330 eV per atom, from bcc Eu (space group Im-3m, antiferromagnetic in PBEsol), hcp Ru (space group P6_3/mmc) and rhombohedral Sb (space group R-3m).", "Magnetism: undecided, since the lowest states are too close to rank with confidence. One has opposed spins and no net moment, and the results here are for another, which is ferromagnetic, with a net moment of 6.44 μB per formula unit (μ₀M = 0.188 T). The moments within atomic spheres, whose radii are about 0.4 of each atom's shortest bond and so grow with it, are Eu 6.78, Ru −0.05 μB.", "This is the lowest state found from three collinear starts. On the structure relaxed from parallel spins, rougher runs with fewer k-points give the states these energies in meV per Eu, by the share of Eu–Eu pairs that are opposed: parallel, 0; all at 8.03 Å, +1.7; half at 8.03 Å, +4.5. With the full k-points, and relaxed only where that promised a gain, the best other state lies 1.8 meV per Eu higher.", "Band gap (PBEsol): none, so it is a metal. The density of states at the Fermi level, averaged over about 0.1 eV, is 0.63 per eV per atom. Its spin polarisation is 24%, in favour of the majority spin."]}, "run_times": {"this_calculation": ["PBEsol single point, 5 runs (17 atoms, spin-polarised): from 10 s (5×5×5 k-mesh, light settings) to 24 s (128 k-points, light settings) on 4 vCPUs, summing to 91 s.", "PBEsol single point, 3 runs (34 atoms, spin-polarised): from 30 s (54 k-points, light settings) to 82 s (64 k-points, light settings) on 16 vCPUs (AMD EPYC), summing to 2.4 min.", "PBEsol relaxation (17 atoms, 5×5×5 k-mesh, spin-polarised, 5 steps): 9 s on 16 vCPUs (AMD EPYC).", "PBEsol single point with band energies (17 atoms, 6×6×6 k-mesh, bands at 35 k-points, spin-polarised): 39 s on 16 vCPUs (Intel Xeon).", "Together these used 57 vCPU-minutes."]}}